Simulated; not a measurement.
{"formula": "C20H12Cl4N2O2", "space_group": "P-1", "property": "orbital make-up of the electronic states", "method": {"name": "r²SCAN+rVV10, with Löwdin's projections of the states", "program": "our DFT code", "known_error": "In our tests on 61 crystals, our DFT code and VASP agreed within 0.05 eV on a centre and 1 point on a share nine times in ten, but another choice of orbitals often changes a share by 10 to 60% of itself, and typically moves a centre by 0.1 eV, or by 0.3 for an early metal's d and 0.7 for a metal's p."}, "notes": ["Our DFT code projects the states on free atoms' orbitals, made orthogonal by Löwdin's method, and our own script averages over energy, so counts and shares are approximate.", "A shell's centre is the mean energy of the middle 80% of its filled states, over all its element's atoms, and its marks are the means around their 10% and 90% points. Its count includes its share of the bonds, so a formally empty shell has one too.", "What a shell has below the lowest energy that is counted, as in the 2s bands of N, O and F, is left out, so its count can be short.", "Energies are from the valence-band top, and states are counted down to −12 eV. A shell may have gaps between its marks, so its centre is a mean and needn't be a level. Weight in a distant band can pull a mark far out, and the centre too.", "The shares of the highest filled and the lowest empty state are means over any states that are degenerate with them. Those within 0.3 eV can differ, since a flatter band nearby can outweigh that state.", "The rest of the states lies in shells that aren't named, such as most elements' outer s, or in no orbital, as between the atoms.", "The remaining notes are on the crystal's structure and ground state.", "In a crystal of molecules, the gap in r²SCAN+rVV10 was typically 35 to 45% narrower than by G₀W₀ in our tests."], "structure": {"cell": {"a": 7.189, "b": 8.231, "c": 8.686, "alpha": 73.85, "beta": 67.6, "gamma": 79.12}, "sites": [["C", "2i", 0.0009, 0.0111, 0.2324], ["C", "2i", 0.0699, 0.3076, 0.1406], ["C", "2i", 0.0799, 0.6622, 0.7112], ["C", "2i", 0.1105, 0.143, 0.1122], ["C", "2i", 0.1481, 0.9556, 0.6199], ["C", "2i", 0.193, 0.7921, 0.587], ["C", "2i", 0.2655, 0.1092, 0.9617], ["C", "2i", 0.4015, 0.6289, 0.0851], ["C", "2i", 0.4237, 0.651, 0.9145], ["C", "2i", 0.4776, 0.4782, 0.1712], ["H", "2i", 0.0313, 0.8837, 0.2113], ["H", "2i", 0.1567, 0.4092, 0.0488], ["H", "2i", 0.3272, 0.7295, 0.1519], ["H", "2i", 0.3652, 0.7696, 0.8486], ["H", "2i", 0.411, 0.8474, 0.3671], ["H", "2i", 0.4599, 0.4632, 0.3041], ["O", "2i", 0.3319, 0.7531, 0.4469], ["N", "2i", 0.3909, 0.0814, 0.8383], ["Cl", "2i", 0.1326, 0.4618, 0.6712], ["Cl", "2i", 0.2794, 0.1186, 0.4682]], "relaxed_in": "r²SCAN+rVV10", "starting_structure": "a measured one from the Crystallography Open Database"}, "values": {"filled_shells": {"C 2p": {"electrons_per_atom": 2.7, "centre_eV": -4.72, "lower_mark_eV": -9.4, "upper_mark_eV": -0.6}, "H 1s": {"electrons_per_atom": 0.6, "centre_eV": -5.75, "lower_mark_eV": -9.6, "upper_mark_eV": -2.5}, "O 2p": {"electrons_per_atom": 4.7, "centre_eV": -5.0, "lower_mark_eV": -9.8, "upper_mark_eV": -1.7}, "N 2p": {"electrons_per_atom": 3.5, "centre_eV": -3.39, "lower_mark_eV": -4.8, "upper_mark_eV": -1.7}, "Cl 3p": {"electrons_per_atom": 5.0, "centre_eV": -3.08, "lower_mark_eV": -6.3, "upper_mark_eV": -1.2}}, "shares_within_0.3_eV_of_the_valence_band_top_percent": {"C 2p": 57, "O 2p": 18, "Cl 3p": 16, "N 2p": 8, "the rest": 1}, "shares_within_0.3_eV_of_the_conduction_band_bottom_percent": {"C 2p": 73, "N 2p": 16, "O 2p": 6, "Cl 3p": 1, "the rest": 4}, "shares_of_the_highest_filled_state_percent": {"C 2p": 52, "O 2p": 21, "Cl 3p": 20, "N 2p": 6, "the rest": 1}, "shares_of_the_lowest_empty_state_percent": {"C 2p": 73, "N 2p": 16, "O 2p": 6, "Cl 3p": 1, "the rest": 4}}, "ground_state": {"method": "r²SCAN+rVV10", "program": "our DFT code", "energy_above_hull_meV_per_atom": 329, "magnetic_order": "none"}, "notes_on_the_results": {"notes": ["The remaining notes are on the crystal's structure and ground state.", "Its volume ends 6% smaller than in the measured structure from which it began. The calculation leaves out thermal and zero-point expansion."]}, "run_times": {"this_property": ["Our DFT code, r²SCAN+rVV10 single point with density of states (40 atoms, 4×4×4 k-mesh, 441-point k-mesh for the density of states): 2.0 min on 16 vCPUs (Intel Xeon)."]}}